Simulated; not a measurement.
{"formula": "Ta4Fe4Si7", "space_group": "I4/mmm", "property": "electron–phonon coupling and superconductivity", "method": {"name": "An attempt at harmonic phonons and their coupling to the electrons by linear response in r²SCAN, without spin–orbit coupling, and then at the isotropic Eliashberg equations, with an assumed μ* of 0.13, the conventional value (arXiv:cond-mat/9604124), which we take at the phonons' root mean square energy", "program": "dft", "known_error": "In our tests on 39 superconductors it gave 0.3 to 5.5 times the measured transition temperature, and typically 1.3 times, on 20 its λ was typically 1.5 times the value inferred from experiment, and a few metals that hardly superconduct, or don't, got transitions of up to 12 K."}, "notes": ["Spin fluctuations are left out, and if they are strong here they would lower the transition, or remove it. Spin–orbit coupling is left out, which may matter with Ta.", "The remaining notes are on the crystal's structure and ground state.", "r²SCAN can give a metal moments that are too large, or that the real one lacks, and can choose the wrong order."], "caution": "Some of these results are doubtful; see the notes after them.", "structure": {"cell": {"a": 12.691, "c": 4.867}, "sites": [["Ta", "8h", 0.3665, 0.3665, 0], ["Ta", "8i", 0.1889, 0, 0], ["Fe", "16k", 0.1494, 0.6494, 0.25], ["Si", "4e", 0, 0, 0.2502], ["Si", "8h", 0.2074, 0.2074, 0], ["Si", "8i", 0.4067, 0, 0], ["Si", "8j", 0.2059, 0.5, 0]], "relaxed_in": "r²SCAN", "starting_structure": "a calculated one from the Materials Project"}, "values": {"electron_phonon_coupling_lambda": null, "superconducting_temperature_K": null}, "ground_state": {"method": "r²SCAN", "program": "dft", "energy_above_hull_meV_per_atom": 0, "magnetic_order": "antiferromagnetic"}, "notes_on_the_results": {"notes": ["No value is given. The ground state has moments, which a run in PBEsol didn't keep, and this calculation is of the crystal without them.", "The run's numbers follow all the same. They may be far off.", "The DFT code relaxed the crystal again in r²SCAN, where its volume is 1.9% smaller and its cell's proportions change by 4%. Linear response gave its harmonic phonons and their coupling to the electrons, on a mesh that stands for a supercell 12 Å wide. The electrons' smearing of 0.4 eV, with which the phonons were calculated, can hide a weak charge-density wave. For the sums over the Fermi surface, the phonons and their coupling were interpolated onto a much denser mesh.", "Coupling: λ = 0.39, with 0.55 states per eV per atom at r²SCAN's Fermi level. The phonons that couple have a logarithmic mean of 21.0 meV and a root mean square of 26.7 meV, so λ⟨ω²⟩ = 279 meV². That product goes inversely as the mass of the atoms that move, so it weighs light atoms most, and compares the strength of scattering only between crystals of like masses. The highest phonon is 62.5 meV.", "Phonons under 18.7 meV give half of λ. By wavevector, the 46% of the zone that couples most strongly gives half. The three lowest of the 90 branches give 8%. By the atoms that move, Ta gives 0.16, Fe gives 0.11 and Si gives 0.12.", "Transition: the isotropic Eliashberg equations give 0.31 K with an assumed repulsion of μ* = 0.13 at the phonons' root mean square energy, 0.78 K with 0.10 and none down to 0.1 K with 0.16. McMillan's formula gives 0.37 K, and Allen and Dynes's 0.37 K.", "The anisotropic equations, which let the gap vary over the Fermi surface as it can in a clean crystal, and follow the density of states away from the Fermi level, give 0.31 K. At a quarter of that temperature, the middle 90% of the states at the Fermi level have gaps of 0.032 to 0.055 meV, a spread of 49% of their mean. With a transition under 1 K, that spread is unsure, and isn't among the values.", "The coupling makes the electrons 1 + λ = 1.39 times as heavy, and with that their heat capacity over the temperature is γ = 27.19 mJ/(mol K²) per formula unit. The bands alone give a plasma energy of E = 2.6 eV and a Fermi speed of v = 0.25 × 10⁶ m/s, in the mean over directions. Without defects, the London penetration depth is then ħc√(1 + λ)/E = 88 nm. Mitrović's fit gives a superconducting gap of Δ = 0.0478 meV for the isotropic transition, and so a coherence length of ħv/(πΔ(1 + λ)) = 787 nm.", "With an eighth of the points on the mesh for the Fermi surface, λ comes out within 1%, and the transition within 0.1 K. The full mesh's density of states is within 3% of the converged one. The phonons' own mesh wasn't refined. The phonons were calculated directly at none of the wavevectors that would double the primitive cell, so an instability there could be missed."]}, "run_times": {"this_property": ["r²SCAN single point, 2 runs (30 atoms): 9 s (24 k-points) and 69 s (320 k-points) on 4 vCPUs.", "r²SCAN relaxation (30 atoms, 160 k-points, 5 steps): 50 s on 4 vCPUs (Intel Xeon 6975P-C).", "r²SCAN DFPT electron–phonon coupling with its ground state, Boltzmann resistivity and Eliashberg equations (30 atoms, 81 k-points, 3-point q-mesh, 1,536-point fine k- and q-mesh): 2.7 h on 60 vCPUs (Intel Xeon).", "Together these used 159 vCPU-hours."]}}